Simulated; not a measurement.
{"formula": "LaPd4In2", "space_group": "I4/mmm", "property": "surface energy and work function", "of": {"face": "(1 0 1)", "termination": "half a plane of La, with In at 1.10 Å beneath it as cut"}, "method": {"name": "r²SCAN on a slab", "program": "dft", "known_error": "In our r²SCAN tests, work functions were 0.2 eV too low on average and up to 0.7 (37 faces of 16 crystals), and five elements' mean surface energies within 21% of measurement; compounds' are untested."}, "notes": ["The surface stress is rough: in our test on one face of a metal, it went from 0.8 to 1.9 N/m with the mesh and the thickness.", "The cut leaves half of one plane on each side, and a face that ends in a whole plane can have very different values.", "The cut breaks 19.6 La–Pd (2.89 to 3.47 Å), 13.1 Pd–In (2.86 Å), 6.5 Pd–Pd (3.03 Å) and 3.3 In–In (2.87 Å) bonds per nm², for the two new faces together.", "The slab is bare and stoichiometric. A learned potential (PET-OMat) chose its cut and starting positions, from which r²SCAN relaxed it. A reconstruction may have been missed, and no other thickness was tried."], "values": {"surface_energy_J_per_m2": 1.15, "work_function_eV": 3.47, "tensile_surface_stress_averaged_over_directions_N_per_m": 1.3, "outer_atoms_move_out_from_slab_middle_A": {"La": -0.54}}, "structure": {"cell": {"a": 6.85, "c": 5.748}, "sites": [["La", "2a", 0, 0, 0], ["Pd", "8h", 0.2987, 0.2987, 0], ["In", "4d", 0, 0.5, 0.25]], "relaxed_in": "r²SCAN", "starting_structure": "a calculated one from the Alexandria database", "slab": {"atoms": 56, "thickness_A": 17.6, "surface_cell": {"a": 6.85, "b": 8.94, "gamma": 90.0}}}, "ground_state": {"method": "r²SCAN", "program": "dft", "energy_above_hull_meV_per_atom": 0, "magnetic_order": "none"}, "notes_on_the_results": {"notes": ["Another cut of this face gives 1.08 J/m²."]}, "run_times": {"this_property": ["The learned potential PET-OMat, first guess at the structure, which DFT may not use (7 atoms): 8 s on 4 vCPUs (AMD EPYC).", "The learned potential PET-OMat, screening and relaxations of candidate slabs, 4 runs (at most 112 atoms): from 29 s (1 face) to 3.0 min (12 faces) on 16 vCPUs, summing to 5.3 min.", "r²SCAN relaxation in a fixed cell, 5 runs (cell with vacuum, 4 steps): from 24 s (28 atoms, 36 k-points) to 1.8 min (28 atoms, 49 k-points) on 16 vCPUs, summing to 5.7 min.", "r²SCAN single point, 7 runs: from 19 s (21 atoms, 100 k-points, cell with vacuum) to 83 s (56 atoms, 32 k-points, cell with vacuum) on 16 vCPUs (AMD EPYC), summing to 5.0 min.", "r²SCAN single point, 3 runs (7 atoms): from 68 s (1,400 k-points) to 73 s (1,472 k-points) on 4 vCPUs (Intel Xeon), summing to 3.6 min.", "Together these used 4.5 vCPU-hours.", "These runs were for 5 cuts of its faces together."]}}